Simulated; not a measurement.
{"formula": "Au8Sn2Si", "space_group": "C2/m", "property": "Mössbauer parameters", "of": {"nucleus": "197Au"}, "method": {"name": "r²SCAN", "program": "dft", "known_error": "Those of linear gold(I) were 11 to 38% too small, and those of square-planar gold(III) up to 1.9 mm/s off, most of all where the measured one is near zero."}, "notes": ["Spin–orbit coupling is left out, which can move the gradients at and beside Au and Sn. In our tests it moved some heavy elements' by next to nothing, and Bi's in Bi₂Se₃ by over half.", "Where the asymmetry is near 1, the signs and Vzz's axis say little.", "The line was fitted to shifts from −1.47 to +2.45 mm/s, so one outside that range may be further off."], "caution": "Some of these results are doubtful; see the notes after them.", "values": {"sites": {"Au1": {"isomer_shift_mm_per_s": null, "quadrupole_splitting_mm_per_s": 0.43, "Vzz_1e21_V_per_m2": 3.63, "asymmetry": 0.89, "Vzz_axis": "at 85° to its shortest bond (to Si)"}, "Au2": {"isomer_shift_mm_per_s": null, "quadrupole_splitting_mm_per_s": -0.81, "Vzz_1e21_V_per_m2": -7.08, "asymmetry": 0.69, "Vzz_axis": "at 34° to its shortest bond (to Si)"}, "Au3": {"isomer_shift_mm_per_s": null, "quadrupole_splitting_mm_per_s": 1.25, "Vzz_1e21_V_per_m2": 11.8, "asymmetry": 0.05, "Vzz_axis": "at 86° to its shortest bond (to Sn)"}, "Au4": {"isomer_shift_mm_per_s": null, "quadrupole_splitting_mm_per_s": 0.84, "Vzz_1e21_V_per_m2": 7.81, "asymmetry": 0.29, "Vzz_axis": "at 66° to its shortest bond (to Si)"}}}, "structure": {"cell": {"a": 18.243, "b": 4.2, "c": 5.58, "beta": 93.96}, "sites": [["Au", "4i", 0.0752, 0, 0.6229], ["Au", "4i", 0.1329, 0, 0.1323], ["Au", "4i", 0.2588, 0, 0.8298], ["Au", "4i", 0.4701, 0, 0.746], ["Sn", "4i", 0.323, 0, 0.4008], ["Si", "2a", 0, 0, 0]], "relaxed_in": "r²SCAN", "starting_structure": "a calculated one from the Alexandria database"}, "ground_state": {"method": "r²SCAN", "program": "dft", "energy_above_hull_meV_per_atom": 46, "magnetic_order": "none"}, "notes_on_the_results": {"notes": ["The parameters are for atoms at rest. Velocities are for the γ ray of 77.3 keV. The splitting has the sign of eQVzz, for the ground level's tabulated quadrupole moment Q of +547 mb (Stone, IAEA, INDC(NDS)-0833, 2021). A site's number counts its element's sites in the structure's order.", "At Au1 the isomer shift comes out as +1.43 mm/s.", "At Au1, a coarser mesh of k-points changes the quadrupole splitting by 0.03 mm/s.", "At Au2 the isomer shift comes out as +1.07 mm/s.", "At Au3 the isomer shift comes out as +2.59 mm/s.", "At Au4 the isomer shift comes out as +0.69 mm/s.", "By Löwdin's projections in the DFT code, Au2's d orbitals hold 9.72 electrons, and dxy + dx²−y² − (dxz + dyz)/2 − dz² is +0.07, with z along the axis of Vzz; Au3's d orbitals hold 9.67 electrons, and dxy + dx²−y² − (dxz + dyz)/2 − dz² is −0.03, with z along the axis of Vzz; Au4's d orbitals hold 9.69 electrons, and dxy + dx²−y² − (dxz + dyz)/2 − dz² is −0.03, with z along the axis of Vzz. These counts move charge from anions to cations, so they compare only between sites with like neighbours, and to about 0.03 electron. A positive imbalance makes Vzz more positive, but uneven p orbitals, which aren't counted, often outweigh it.", "The isomer shift is against a source in Pt, from the density at the nucleus by a straight line that is fitted to the measured shifts of 12 sites. It misses those by nearly a fifth of their range, so the shift isn't given as a value."]}, "run_times": {"this_property": ["r²SCAN single point with electric field gradients (11 atoms, 900 k-points): 33 s on 16 vCPUs (Intel Xeon).", "r²SCAN single point with electric field gradients on a coarser k-mesh as a check (11 atoms, 450 k-points): 80 s on 4 vCPUs (Intel Xeon).", "r²SCAN single point (11 atoms, 450 k-points): 20 s on 16 vCPUs (AMD EPYC).", "Together these used 19 vCPU-minutes."]}}